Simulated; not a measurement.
{"formula": "Mg2AlB6", "space_group": "Pbam", "property": "optical response and colour of a metal", "method": {"name": "r²SCAN", "program": "dft", "known_error": "In our tests on 21 metals, its reflectance near 633 nm missed the measured one by 4 percentage points in the median, but by 19 to 28 in copper, TiN and AuAl₂, and in an earlier test by 38 in VN."}, "notes": ["The spectrum is that of independent particles, without local fields or spin–orbit coupling. The free electrons' damping isn't calculated, but taken as 0.1 eV. The transitions between bands are smeared by 0.1 eV, and their lifetimes, which would smooth peaks and dips, are left out.", "A reflectance is a flat surface's at normal incidence, and the colour is that of its mirror reflection in daylight. They and ε are means over polarisations. The film is free-standing and has that mean ε, and the sunlight is AM1.5G. The sphere is far smaller than the wavelength, and a value for a range is a mean over photon energy.", "The lowest plasmon is taken as the first energy at which ε₁ rises through zero with an ε₂ under 2, or under 5 if that zero is sharp. The strongest peak of energy loss can lie far higher."], "values": {"unscreened_plasma_energy_of_free_electrons_eV": 4.99, "least_unscreened_plasma_energy_over_polarisations_eV": 2.67, "polarisation_of_plasmon_and_onset": "along c", "lowest_plasmon_eV": 2.75, "interband_onset_eV": 3.85, "width_of_clear_window_above_plasmon_eV": 1.1, "reflectance_percent": {"450 nm": 29, "550 nm": 60, "633 nm": 60, "650 nm": 59}, "permittivity_at_633_nm": {"ε1": -0.02, "ε2": 8.8}, "interband_ε2": {"0.5 eV": 20, "0.75 eV": 32, "1 eV": 19, "1.25 eV": 13, "1.5 eV": 13, "2 eV": 8.9, "3 eV": 5.6, "5 eV": 9.7}, "plasmonic_quality_−ε1/ε2_at_633_nm": 0.0, "colour_CIELAB": {"L*": 81, "a*": -8, "b*": 27, "C*": 29}, "sunlight_absorbed_by_an_opaque_piece_percent": 40, "daylight_through_a_10_nm_film_percent": 45, "width_of_hyperbolic_range_eV": 0.0, "absorption_of_a_small_sphere_in_water_um2_per_um3": {"400 to 700 nm": 31, "700 to 1350 nm": 5.4}, "mean_interband_ε2_from_800_to_2500_nm": 20}, "structure": {"cell": {"a": 8.918, "b": 11.181, "c": 3.368}, "sites": [["Mg", "4g", 0.0546, 0.1241, 0], ["Mg", "4g", 0.183, 0.4143, 0], ["Al", "4g", 0.1399, 0.6792, 0], ["B", "4h", 0.0218, 0.2874, 0.5], ["B", "4h", 0.0525, 0.5639, 0.5], ["B", "4h", 0.1005, 0.9723, 0.5], ["B", "4h", 0.13, 0.8192, 0.5], ["B", "4h", 0.2035, 0.2383, 0.5], ["B", "4h", 0.2454, 0.0779, 0.5]], "relaxed_in": "r²SCAN", "starting_structure": "a calculated one from the Open Quantum Materials Database"}, "ground_state": {"method": "r²SCAN", "program": "dft", "energy_above_hull_meV_per_atom": 14, "magnetic_order": "none"}, "notes_on_the_results": {"notes": ["The free electrons' plasma energy is 4.99 eV (2.7 along a, 2.7 along b and 7.8 along c). The plasmon is given for light polarised along c, where the crystal conducts best. With the transitions between bands, the lowest plasmon lies at 2.75 eV, where that polarisation's ε₁ rises through zero and ε₂, with the free electrons' part, is 0.55. By axis, the lowest plasmons are: none under 8 eV (a zero at 0.36 eV is too damped) along a, none under 8 eV (a zero at 0.46 eV is too damped) along b and 2.75 eV along c.", "Up to 8 eV, the mean ε₂ of the transitions between bands has local peaks of 32 at 0.8 eV and 13 at 5.8 eV. For light polarised along c, the ε₂ of the transitions between bands first reaches 1 at 3.85 eV. It stays under 1 from the plasmon up to 3.85 eV, which is a clear window of 1.10 eV.", "At 633 nm, by axis, ε is 1.1 + 13i along a, 7.4 + 12i along b and −8.6 + 0.96i along c. Depending on the polarisation, it reflects 46% along a, 40% along b and 93% along c, a contrast of 54 points by the unrounded values.", "Between 0.5 and 5 eV, a small sphere of it in water absorbs with its most prominent peak at 2.34 eV, where its cross-section for each volume is 140 μm² per μm³ and ε is −3.5 + 0.66i for the polarisation that absorbs most. The sphere's plasmon needs ε₁ near −3.5 and a small ε₂.", "From 5.66 eV to 7.26 eV, ε₁ is negative for one polarisation and positive for another, and that is the widest of several such stretches. But to count as hyperbolic it has to be larger in size than ε₂ in both, and no such range is 0.05 eV wide. Within that stretch it comes nearest at 6.40 eV, where ε is 0.07 + 11i along a, 3.3 + 12i along b and −2.6 + 9.2i along c."]}, "run_times": {"this_property": ["r²SCAN single point with independent-particle optics (36 atoms, 180 k-points, 90-point k-mesh for the optics, 202 bands, k·p interpolation between the k-points): 53 s on 16 vCPUs (AMD EPYC)."]}}